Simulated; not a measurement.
{"formula": "BaSe", "space_group": "Fm-3m", "property": "the elastic constants, and the bulk, shear and Young's moduli", "method": {"name": "small strains, starting from the crystal as relaxed in optB88-vdW", "program": "VASP 6.6.1", "run_in": "optB88-vdW", "as_run": ["VASP strained the relaxed crystal, in optB88-vdW."], "in_general": "The cell is strained slightly along each independent direction, its atoms are relaxed, and the elastic constants are read from the stresses, in the ground state's own method and magnetic order. The moduli are Hill's means for a dense polycrystal at 0 K. They say how a perfect crystal gives at first, and nothing of when it yields or breaks. Our DFT code, VASP or ABINIT gives the forces and stresses, and our own scripts fit the constants to them. Outside our DFT code they also relax the atoms, and they correct VASP's stress for its cutoff."}, "notes": ["VASP strained the relaxed crystal, in optB88-vdW."], "values": {"bulk_modulus_in_GPa": 39, "shear_modulus_in_GPa": 23, "Young's_modulus_in_GPa": 57}, "structure": {"cell": {"a": 6.62}, "sites": [["Ba", "4a", 0, 0, 0], ["Se", "4b", 0.5, 0.5, 0.5]], "relaxed_in": "optB88-vdW", "starting_structure": "a measured one from the Crystallography Open Database"}, "notes_on_the_results": {"notes": ["Elastic constants in GPa (atoms relaxed under strains of about 1%): C₁₁ = 92.0, C₁₂ = 13.0, C₄₄ = 15.2.", "A polycrystal, by Hill's mean: bulk modulus 39.3 GPa, shear modulus 22.5 GPa, Young's modulus 56.7 GPa, Poisson's ratio 0.26."]}, "run_times": {"this_calculation": ["The learned potential PET-OMat, finite-difference Hessian to precondition DFT's relaxation, 2 runs (2 atoms): 1 s each on 4 vCPUs (AMD EPYC).", "VASP, optB88-vdW relaxation in a fixed cell for the elastic constants, 2 runs (2 atoms, 6×6×6 k-mesh, 1 step): 15 to 22 s each on 16 vCPUs (AMD EPYC).", "Together these used 10 vCPU-minutes."]}}